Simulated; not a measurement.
{"material": "amorphous SiO₂/largely crystalline HfO₂ with an oxide layer of 50% Cs and 50% Gd", "family": "dipole layers between amorphous silica and largely crystalline hafnia", "design": {"dopant": "Gd", "codopant": "Cs", "share": 50}, "added_cations_1e14_per_cm2": {"Cs": 3.63, "Gd": 3.63}, "method": "Learned potentials made this structure. NEP89 quenched the two films, and PET-MAD relaxed them, and then, with every mass set to 25 u, melted the middle of the stack at 5000 K, held it at 3200 K for 4.5 ps, cooled it to 1400 K in 9 ps and then to 100 K, and relaxed it. r²SCAN in VASP at 420 eV (PAW, Γ point, dipole correction) then relaxed it for up to 12 steps, towards 0.12 eV/Å. Atoms tagged 0 stayed where the potentials put them, and those tagged 2 moved as one body. A threshold shift is the vacuum step of a blank, which is the same stack with a layer of HfO₂, less this stack's. The learned potential is poor for open 4f shells, so it melted Y in place of Gd, and only the DFT relaxation tells the two apart. There Gd is trivalent, with its 4f electrons held in the core, so their levels are left out of the gap. Our DFT code has no PAW file of Eu, Gd or Yb with 4f in the core, so VASP calculated these cells. The undoped ones are our DFT code's.", "check_against_measurements": "This method missed its check: for six elements, differences between mean shifts were 0.32 V off, where 0.25 was allowed and predicting no change gives 0.44. That supports a large change's direction, and not its size. The other quantities are unchecked. No measured shift was compared for Cs. Measured with Gd alone, in other stacks: about −0.35 V from a cap of unknown dose, though +0.11 V without the gate's silicon overlayer (Caraveo-Frescas et al., Applied Physics Letters, 2012).", "limits": "There is no silicon channel, gate metal or fixed charge, and the layer was put at the interface by hand. The potentials have no explicit long-range electrostatics. PET-MAD's energies favour large dipoles more than r²SCAN's do, so it probably exaggerates differences between layers. The slab's free faces can set its gap. The melt's height is fixed by an assumed volume for each oxide, which the added thickness mostly repeats.", "note": "This is one small glass. Its step scatters from glass to glass by 0.6 to 1.2 V, depending on the layer, so only the mean of many is a prediction. A state's shares are of its weight inside VASP's PAW spheres, and another division would give other shares.", "zero_of_the_shifts": "The blank only adds HfO₂ to HfO₂, which should shift nothing, yet its vacuum step lies 0.26 ± 0.05 V from that of the stack with no layer, for an unknown cause. So the zero of these shifts is unsure by about that much, and those from the blank were mostly more negative than the measured ones.", "threshold_shift_of_all_cells_V": {"mean": -1.103, "standard_error": 0.09, "cells": 126, "mean_from_the_stack_with_no_layer": -0.842}, "r2SCAN": {"vacuum_step_hafnia_less_silica_eV": 0.51, "slab_gap_eV": 3.668, "highest_filled_state_shares": {"O": 0.92, "Si": 0.0, "Hf": 0.02, "Gd": 0.04, "Cs": 0.01}, "lowest_empty_state_shares": {"O": 0.56, "Si": 0.36, "Hf": 0.01, "Gd": 0.06, "Cs": 0.02}, "threshold_shift_V": -1.861, "largest_force_left_eV_per_angstrom": 0.11, "dopants": {"Cs": {"effective_coordination_number": 6.33, "oxygen_bond_angstrom": 3.105, "share_of_its_oxygens_on_Si": 0.56, "share_of_its_oxygens_on_Hf": 0.48}, "Gd": {"effective_coordination_number": 4.77, "oxygen_bond_angstrom": 2.248, "share_of_its_oxygens_on_Si": 0.56, "share_of_its_oxygens_on_Hf": 0.56}}, "Si_O_Si_bridges": 43, "oxygens_on_one_Si": 10, "O_O_bonds": 0}, "structure_from_the_learned_potentials": {"cell_angstrom": [10.5, 10.5, 30.0], "elements": "O O O O Si O O Si O Si O Si O O O O O Si Si O O Si Si Si O Si O O O Si O O O Si Si O O O Si O Si O O Si O Si O O Si O O O O O Si O O O O O O Si O Si Si O O O Si O O Si O O Hf O O O O O Hf O Hf Hf O O O Hf Hf O Hf Hf O O Hf Hf O O O O O O O O O Hf O O Hf Hf O O O O O O O Hf O O O Hf Hf Hf O Hf Hf O O O Hf O O O Hf O O O Hf O Hf O Hf O O Gd O Gd O O Cs O O O Cs Gd Cs O Gd Cs", "tags": "1110101011001110101010100111111101010000011100000000000110011100111100011122121222121121222221111111221212212122121121211121112222122112211121221111111111111111", "positions_angstrom": [[3.567, 7.569, 13.757], [7.698, 8.037, 9.96], [9.639, 2.32, 12.145], [5.884, 2.443, 5.65], [0.387, 2.884, 11.221], [0.564, 1.267, 5.565], [6.822, 2.011, 12.111], [8.22, 1.629, 8.45], [8.886, 5.86, 9.357], [2.922, 6.049, 10.343], [4.979, 0.571, 7.416], [3.121, 4.092, 7.833], [6.172, 9.949, 12.324], [0.549, 9.184, 10.073], [2.772, 2.034, 14.511], [8.508, 2.124, 5.411], [9.731, 9.526, 12.372], [9.2, 8.319, 6.028], [1.581, 8.376, 9.146], [8.0, 7.351, 5.422], [5.624, 0.844, 10.05], [5.835, 0.018, 8.669], [0.682, 9.338, 11.735], [1.862, 1.843, 8.928], [3.276, 1.653, 5.782], [4.31, 8.059, 9.08], [8.308, 2.037, 9.972], [3.205, 4.802, 9.31], [0.102, 4.446, 10.902], [2.28, 6.871, 13.101], [8.093, 4.221, 11.399], [1.679, 6.84, 9.688], [7.012, 6.582, 7.699], [9.224, 5.381, 10.888], [3.934, 6.487, 6.32], [3.064, 9.041, 9.364], [9.583, 1.3, 7.647], [5.411, 6.386, 5.626], [4.66, 1.943, 6.6], [0.157, 7.94, 5.378], [6.974, 6.236, 6.097], [1.766, 0.094, 11.949], [3.011, 1.648, 10.051], [8.179, 2.606, 11.464], [1.915, 0.639, 7.836], [9.534, 1.0, 6.044], [1.792, 3.168, 7.965], [2.84, 7.321, 5.461], [8.152, 7.243, 8.659], [7.395, 0.229, 8.262], [2.162, 9.77, 5.575], [4.149, 7.168, 7.762], [7.429, 4.682, 5.779], [3.195, 5.057, 6.545], [1.643, 8.293, 5.958], [4.225, 1.194, 12.254], [4.31, 6.964, 10.28], [9.048, 9.944, 5.776], [7.467, 2.858, 7.692], [9.13, 6.494, 11.995], [1.782, 2.704, 12.08], [5.728, 0.837, 11.673], [4.41, 3.12, 7.689], [1.981, 0.748, 6.191], [2.713, 1.36, 11.661], [0.536, 1.997, 9.876], [5.587, 8.966, 8.869], [2.729, 5.735, 11.897], [7.337, 3.072, 6.084], [9.196, 7.953, 7.631], [1.437, 8.235, 7.555], [3.036, 1.277, 15.901], [1.718, 1.34, 16.861], [0.5, 8.5, 20.99], [2.291, 0.548, 24.194], [0.539, 6.946, 24.618], [5.896, 3.689, 18.728], [2.294, 9.794, 22.61], [0.63, 0.364, 19.967], [5.792, 9.802, 22.606], [9.29, 0.549, 24.192], [5.792, 7.275, 22.807], [9.413, 9.908, 20.409], [5.791, 0.552, 24.19], [6.039, 6.468, 19.883], [2.319, 4.294, 16.406], [5.791, 2.025, 22.8], [9.451, 4.19, 20.185], [7.542, 8.388, 23.09], [7.542, 4.506, 24.563], [5.791, 5.801, 24.195], [0.543, 3.134, 23.092], [4.043, 4.505, 24.566], [0.646, 4.644, 18.963], [6.089, 6.923, 15.933], [2.035, 9.568, 20.42], [5.823, 8.858, 18.752], [4.097, 3.349, 21.034], [7.02, 1.093, 17.261], [9.082, 8.907, 18.772], [0.541, 4.504, 24.563], [9.292, 7.27, 22.797], [5.319, 0.852, 19.285], [7.544, 6.948, 24.617], [7.559, 8.613, 20.931], [7.542, 3.138, 23.089], [2.291, 7.267, 22.804], [2.601, 8.549, 18.838], [4.04, 8.386, 23.094], [7.74, 7.405, 19.052], [7.542, 9.756, 24.565], [0.54, 9.754, 24.56], [8.857, 6.001, 19.773], [2.291, 2.017, 22.802], [7.737, 0.646, 20.316], [4.131, 8.844, 20.916], [4.039, 6.947, 24.622], [5.619, 4.601, 20.49], [9.292, 2.02, 22.802], [7.621, 6.861, 17.13], [4.375, 1.899, 16.69], [1.034, 3.19, 17.48], [4.041, 3.138, 23.092], [2.305, 4.121, 20.271], [5.86, 9.08, 16.051], [4.261, 7.412, 19.098], [2.291, 5.798, 24.195], [5.791, 4.553, 22.608], [4.041, 1.697, 24.618], [4.043, 9.755, 24.567], [7.185, 2.117, 18.984], [7.54, 1.699, 24.615], [9.289, 9.798, 22.607], [10.5, 3.307, 15.747], [5.966, 9.918, 20.506], [9.292, 4.547, 22.606], [0.541, 1.695, 24.621], [0.57, 3.302, 21.054], [5.334, 0.091, 17.283], [2.744, 3.113, 18.702], [9.291, 5.8, 24.189], [7.44, 3.5, 20.84], [0.542, 8.383, 23.089], [2.294, 4.546, 22.61], [1.463, 8.041, 12.294], [1.573, 3.838, 14.425], [4.505, 6.697, 17.284], [7.919, 8.293, 12.151], [3.669, 10.271, 15.733], [5.722, 5.012, 15.63], [0.781, 7.044, 17.055], [3.608, 5.66, 19.89], [9.046, 2.873, 18.703], [1.386, 5.995, 14.086], [5.992, 4.558, 9.695], [4.4, 4.154, 17.103], [9.517, 0.251, 15.947], [6.614, 7.625, 13.994], [4.878, 9.18, 14.091], [8.309, 4.629, 14.549]]}, "structure_after_r2SCAN": {"cell_angstrom": [10.5, 10.5, 30.0], "elements": "O O O O Si O O Si O Si O Si O O O O O Si Si O O Si Si Si O Si O O O Si O O O Si Si O O O Si O Si O O Si O Si O O Si O O O O O Si O O O O O O Si O Si Si O O O Si O O Si O O Hf O O O O O Hf O Hf Hf O O O Hf Hf O Hf Hf O O Hf Hf O O O O O O O O O Hf O O Hf Hf O O O O O O O Hf O O O Hf Hf Hf O Hf Hf O O O Hf O O O Hf O O O Hf O Hf O Hf O O Gd O Gd O O Cs O O O Cs Gd Cs O Gd Cs", "tags": "1110101011001110101010100111111101010000011100000000000110011100111100011122121222121121222221111111221212212122121121211121112222122112211121221111111111111111", "positions_angstrom": [[3.653, 7.576, 13.7], [7.702, 8.053, 9.935], [9.708, 2.358, 12.144], [5.884, 2.443, 5.65], [0.462, 2.895, 11.224], [0.564, 1.267, 5.565], [6.896, 2.071, 12.071], [8.22, 1.629, 8.45], [8.917, 5.863, 9.304], [2.938, 6.04, 10.337], [4.979, 0.571, 7.416], [3.121, 4.092, 7.833], [6.269, 9.996, 12.26], [0.592, 9.213, 10.065], [3.183, 1.935, 14.439], [8.508, 2.124, 5.411], [9.895, 9.618, 12.409], [9.2, 8.319, 6.028], [1.604, 8.379, 9.143], [8.0, 7.351, 5.422], [5.675, 0.889, 10.018], [5.835, 0.018, 8.669], [0.805, 9.371, 11.719], [1.862, 1.843, 8.928], [3.276, 1.653, 5.782], [4.329, 8.053, 9.083], [8.364, 2.065, 9.96], [3.218, 4.793, 9.307], [0.19, 4.436, 10.811], [2.352, 6.89, 13.076], [8.201, 4.28, 11.377], [1.706, 6.838, 9.668], [7.012, 6.582, 7.699], [9.336, 5.406, 10.824], [3.934, 6.487, 6.32], [3.087, 9.041, 9.355], [9.583, 1.3, 7.647], [5.411, 6.386, 5.626], [4.66, 1.943, 6.6], [0.157, 7.94, 5.378], [6.974, 6.236, 6.097], [1.916, 0.09, 11.923], [3.053, 1.666, 10.005], [8.258, 2.664, 11.451], [1.915, 0.639, 7.836], [9.534, 1.0, 6.044], [1.792, 3.168, 7.965], [2.84, 7.321, 5.461], [8.152, 7.243, 8.659], [7.395, 0.229, 8.262], [2.162, 9.77, 5.575], [4.149, 7.168, 7.762], [7.429, 4.682, 5.779], [3.195, 5.057, 6.545], [1.643, 8.293, 5.958], [4.333, 1.289, 12.173], [4.329, 6.954, 10.27], [9.048, 9.944, 5.776], [7.467, 2.858, 7.692], [9.345, 6.566, 11.881], [1.869, 2.704, 12.059], [5.819, 0.89, 11.639], [4.41, 3.12, 7.689], [1.981, 0.748, 6.191], [2.816, 1.384, 11.626], [0.566, 1.964, 9.9], [5.596, 8.969, 8.866], [2.773, 5.711, 11.889], [7.337, 3.072, 6.084], [9.196, 7.953, 7.631], [1.437, 8.235, 7.555], [3.593, 1.294, 15.859], [2.32, 1.374, 16.864], [1.359, 8.601, 20.715], [3.14, 0.636, 23.912], [1.388, 7.034, 24.336], [6.738, 3.76, 18.475], [3.144, 9.882, 22.328], [1.404, 0.46, 19.732], [6.641, 9.89, 22.325], [10.139, 0.637, 23.91], [6.641, 7.363, 22.525], [10.239, 9.952, 20.146], [6.64, 0.64, 23.909], [6.809, 6.569, 19.618], [2.91, 4.309, 16.306], [6.64, 2.113, 22.519], [10.26, 4.31, 20.008], [8.391, 8.476, 22.808], [8.391, 4.594, 24.282], [6.64, 5.889, 23.913], [1.392, 3.222, 22.81], [4.892, 4.593, 24.285], [1.43, 4.81, 18.822], [6.719, 7.006, 15.784], [2.858, 9.729, 20.18], [6.629, 8.961, 18.499], [4.937, 3.489, 20.766], [7.769, 1.226, 17.004], [9.887, 8.956, 18.505], [1.39, 4.592, 24.282], [10.141, 7.358, 22.516], [6.153, 0.959, 19.058], [8.394, 7.036, 24.335], [8.385, 8.69, 20.658], [8.391, 3.226, 22.808], [3.14, 7.355, 22.522], [3.432, 8.717, 18.616], [4.889, 8.474, 22.812], [8.511, 7.495, 18.79], [8.391, 9.844, 24.283], [1.389, 9.842, 24.279], [9.582, 6.067, 19.514], [3.14, 2.105, 22.521], [8.582, 0.703, 20.006], [4.977, 8.913, 20.661], [4.888, 7.035, 24.34], [6.467, 4.688, 20.218], [10.142, 2.108, 22.521], [8.333, 6.965, 16.874], [5.006, 1.96, 16.477], [1.604, 3.194, 17.455], [4.89, 3.226, 22.81], [3.104, 4.233, 20.064], [6.52, 9.213, 15.808], [5.045, 7.538, 18.894], [3.14, 5.886, 23.914], [6.64, 4.641, 22.327], [4.89, 1.785, 24.336], [4.892, 9.843, 24.285], [8.037, 2.206, 18.721], [8.389, 1.787, 24.334], [10.138, 9.886, 22.325], [11.08, 3.252, 15.723], [6.812, 10.008, 20.247], [10.141, 4.635, 22.324], [1.39, 1.783, 24.34], [1.386, 3.362, 20.801], [6.079, 0.21, 17.072], [3.397, 3.097, 18.569], [10.14, 5.888, 23.908], [8.274, 3.567, 20.574], [1.391, 8.471, 22.807], [3.143, 4.634, 22.329], [1.559, 8.043, 12.224], [2.082, 3.866, 14.384], [5.149, 6.902, 17.036], [8.082, 8.356, 12.107], [4.199, 10.271, 15.774], [6.341, 5.11, 15.491], [1.562, 7.182, 16.954], [4.419, 5.695, 19.47], [9.944, 2.956, 18.494], [1.456, 6.03, 14.069], [5.999, 4.535, 9.793], [5.02, 4.245, 17.008], [10.222, 0.198, 15.671], [6.841, 7.609, 13.801], [5.107, 9.125, 14.06], [8.986, 4.745, 14.566]]}, "run_times": ["melt and quench of 2 cells with the learned potential PET-MAD, 64 runs (160 atoms): 2,176 to 5,678 s each on 4 vCPUs (AMD EPYC, Intel Xeon).", "r²SCAN relaxation in VASP, 126 runs (160 atoms): 1,190 to 7,216 s each on 16 vCPUs (AMD EPYC, Intel Xeon).", "HSE06 single point in VASP, 4 runs (160 atoms): 1,273 to 1,780 s each on 16 vCPUs (AMD EPYC, Intel Xeon)."]}